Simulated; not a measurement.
{"formula": "Li4PmTb3Te8", "space_group": "R-3m", "property": "refractive index and optical absorption", "method": {"name": "r²SCAN+rVV10 by independent particles, moved to HSE06's gap, without excitons, local fields, phonons or spin–orbit coupling", "program": "our DFT code", "known_error": "We have no test with 4f electrons held in the core, and in our tests on 54 other crystals with direct gaps over 1.2 eV, it missed the refractive index measured below the gap by 3% on average."}, "notes": ["If p, d or f levels of Te form a band edge, spin–orbit coupling mixes them, which can brighten a weak or forbidden transition, though not one that parity forbids. The 4f electrons of Pm and Tb are held in the core, so every transition from or to them is missing, and the real crystal can absorb light below these onsets.", "The onsets share the error of HSE06's gap. In our tests on six semiconductors with 4f electrons in the core, HSE06's gap was narrower than the measured one, mostly an edge of absorption, by 0.35 eV on average and by up to 0.6.", "The remaining notes are on the crystal's structure and ground state.", "Pm and Tb are calculated as trivalent, with their 4f electrons held in the core, so those moments and levels are left out. Their PAW files are pslibrary's, regenerated with an added f projector that was set by agreement with VASP.", "Without spin–orbit coupling, a narrow gap in r²SCAN+rVV10 of a compound of Sb, Te, Hg or Tl can be too wide as well as too narrow.", "With spin–orbit coupling a gap in r²SCAN+rVV10 is usually too narrow, so it needn't be nearer the real one than the gap without.", "The ground state's values with spin–orbit coupling are our DFT code's without it, plus the changes that VASP finds in r²SCAN, since our DFT code can't add it with our PAW files that hold 4f electrons in the core."], "caution": "Some of these results are doubtful; see the notes after them.", "values": {"refractive_index_at_long_wavelengths": 2.79, "electronic_permittivity": 7.81, "refractive_index_at_589_nm": 3.23, "refractive_index_at_589_nm_by_polarisation": {"across c": 3.32, "along c": 3.05}, "birefringence_at_long_wavelengths": 0.133, "birefringence_at_589_nm": 0.271, "abbe_number": null, "onset_of_direct_absorption_at_1_per_μm_eV": 2.69, "onset_above_band_gap_eV": 1.25, "onset_of_direct_absorption_at_10_per_μm_eV": 2.75, "direct_absorption_at_589_nm_per_μm": 0.06, "efficiency_of_an_ideal_solar_cell_0.5_μm_thick_by_direct_absorption_percent": 5.7}, "structure": {"cell": {"a": 8.703, "c": 21.09}, "sites": [["Li", "3a", 0, 0, 0], ["Li", "9e", 0.5, 0, 0], ["Pm", "3b", 0, 0, 0.5], ["Tb", "9d", 0.5, 0, 0.5], ["Te", "6c", 0, 0, 0.2516], ["Te", "18h", 0.1644, 0.8356, 0.0808]], "relaxed_in": "r²SCAN+rVV10", "starting_structure": "a calculated one from the Alexandria database"}, "ground_state": {"method": "r²SCAN+rVV10", "program": "our DFT code", "energy_above_hull_meV_per_atom": 0, "magnetic_order_without_4f_moments": "none"}, "notes_on_the_results": {"notes": ["Every transition is moved up by 0.32 eV, which makes the least direct gap 1.44 eV, as in HSE06. That is also its band gap. The calculated cell is nearly 4 copies of a smaller one, whose bands it folds together, so the least direct gap here may be an indirect gap of that smaller cell.", "The transition across r²SCAN+rVV10's least direct gap, at Γ in this cell's folded zone, is forbidden or nearly so: its Kane energy 2|p|²/m is under 0.01 eV. The first transition at that point whose mean Kane energy is 1 eV or more lies 1.31 eV higher.", "Direct absorption that is under 1 per μm, but can still matter in a thick piece, begins at the least direct gap of 1.44 eV.", "Up to 8 eV, the mean ε₂, smoothed by 0.1 eV, has peaks of 17 at 3.0 eV and 12 at 5.6 eV.", "Light of 589 nm lies above the direct gap, so the index there is the real part of a complex one, which we haven't tested and which can change fast with the wavelength. The mean index rises by 0.6609 from 656 to 486 nm, for an Abbe number of 3.4, which doesn't count, since the crystal absorbs at or near those wavelengths.", "Sunlight (AM1.5G) offers 31.1 mA/cm² above the band gap of 1.44 eV, of which a film 500 nm thick on a mirror, with no reflection at its front, absorbs 5.7. With only the radiative loss of a perfect absorber with that gap, a film's efficiency would be 5.7%.", "Spin–orbit coupling, which is left out, narrows the band gap by an estimated 0.27 eV, and may move the onsets by as much. The absorption at 589 nm could then be much stronger.", "The remaining notes are on the crystal's structure and ground state.", "The ground state's band edges weren't searched for again with spin–orbit coupling, so its gap with that may be too wide."]}, "run_times": {"this_property": ["Our DFT code, HSE06 single point (16 atoms, 50 k-points): 3.1 min on 16 vCPUs (Intel Xeon).", "Our DFT code, r²SCAN+rVV10 single point with independent-particle optics (16 atoms, 50 k-points, 194 bands, k·p interpolation between the k-points): 3.5 min on 4 vCPUs (Intel Xeon).", "Our DFT code, r²SCAN+rVV10 single point with independent-particle optics (16 atoms, 50 k-points, 1 k-point for the optics, 46 empty bands): 64 s on 4 vCPUs (Intel Xeon).", "Together these used 68 vCPU-minutes."]}}